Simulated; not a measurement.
{"formula": "C13SbN2H11Br2", "space_group": "Cm", "property": "refractive index and optical absorption", "method": {"name": "r²SCAN+rVV10 by independent particles, moved to HSE06's gap, without excitons, local fields, phonons or spin–orbit coupling", "program": "dft", "known_error": "In our tests on three crystals of molecules or rare-gas atoms the refractive index was 6 to 9% too high, partly because their relaxed cells are denser than the measured ones."}, "notes": ["If p, d or f levels of Sb form a band edge, spin–orbit coupling mixes them, which can brighten a weak or forbidden transition, though not one that parity forbids.", "The onsets rest on HSE06's gap, which is too narrow in such crystals, and leave out excitons, which lower a real edge and so take back much of that error, or reverse it. In our two tests, that gap lay 0.3 and 0.4 eV above the measured edge of absorption.", "Coordinates of k are in the reciprocal axes of the conventional cell.", "The remaining notes are on the crystal's structure and ground state.", "In a crystal of molecules, the gap in r²SCAN+rVV10 was typically 35 to 45% narrower than by G₀W₀ in our tests."], "structure": {"cell": {"a": 7.69, "b": 16.562, "c": 5.508, "beta": 98.53}, "sites": [["N", "4b", 0, 0.0825, 0], ["H", "2a", 0.4899, 0, 0.9885], ["H", "4b", 0.0667, 0.1909, 0.858], ["H", "4b", 0.1468, 0.4253, 0.5983], ["H", "4b", 0.2328, 0.2961, 0.4175], ["H", "4b", 0.3589, 0.054, 0.176], ["H", "4b", 0.3944, 0.2266, 0.1164], ["C", "2a", 0.3673, 0, 0.0655], ["C", "4b", 0.2205, 0.459, 0.4788], ["C", "4b", 0.3063, 0.3303, 0.2989], ["C", "4b", 0.3105, 0.4149, 0.3133], ["C", "4b", 0.3961, 0.2917, 0.1344], ["C", "4b", 0.4088, 0.4569, 0.1558], ["C", "4b", 0.4925, 0.3374, 0.9878], ["Sb", "2a", 0.1609, 0, 0.7597], ["Br", "4b", 0.3246, 0.1426, 0.6194]], "relaxed_in": "r²SCAN+rVV10", "starting_structure": "a measured one from the Crystallography Open Database"}, "values": {"refractive_index_at_long_wavelengths": 1.98, "electronic_permittivity": 3.9, "refractive_index_at_589_nm": 2.08, "refractive_index_at_589_nm_by_polarisation": {"at 47° from a": 1.69, "at 38° from c": 2.14, "along b": 2.37}, "birefringence_at_long_wavelengths": 0.556, "birefringence_at_589_nm": 0.673, "abbe_number": 10, "onset_of_direct_absorption_at_1_per_μm_eV": 2.98, "onset_above_band_gap_eV": 0.11, "onset_of_direct_absorption_at_10_per_μm_eV": 3.03, "direct_absorption_at_589_nm_per_μm": 0, "efficiency_of_an_ideal_solar_cell_0.5_μm_thick_by_direct_absorption_percent": 4.0}, "ground_state": {"method": "r²SCAN+rVV10", "program": "dft", "energy_above_hull_meV_per_atom": 202, "magnetic_order": "none"}, "notes_on_the_results": {"notes": ["Every transition is moved up by 0.69 eV, which makes the least direct gap 2.98 eV, as in HSE06. The band gap in HSE06 is 2.87 eV, and without phonons nothing is absorbed between the two.", "The transition across r²SCAN+rVV10's least direct gap, at a point near k = (0.14, 0.03, 0.16), is weak: its Kane energy 2|p|²/m is 0.14 eV, as a mean over polarisations. The first transition at that point whose mean Kane energy is 1 eV or more lies 1.54 eV higher. But absorption is strong just above that gap, so the transition across the least direct gap doesn't describe the edge.", "The polarisations' onsets lie close together: their spread, from where one reaches 1 per μm to where all do, is 0.01 eV.", "Up to 10 eV, the mean ε₂, smoothed by 0.1 eV, has 7 peaks, of which the lowest in energy and the most prominent are 1.2 at 3.1 eV, 6.6 at 4.5 eV, 5.9 at 5.2 eV and 4.6 at 7.1 eV.", "Sunlight (AM1.5G) offers 2.6 mA/cm² above the band gap of 2.87 eV, of which a film 500 nm thick on a mirror, with no reflection at its front, absorbs 1.7 by direct transitions. With only the radiative loss of a perfect absorber with that gap, a film's efficiency would be 4.0%."]}, "run_times": {"this_property": ["HSE06 single point with band energies (29 atoms, 36 k-points, bands at 5 k-points): 52 s on 16 vCPUs (Intel Xeon).", "r²SCAN+rVV10 single point with independent-particle optics (29 atoms, 48 k-points, 24-point k-mesh for the optics, 130 bands, k·p interpolation between the k-points): 33 s on 16 vCPUs (Intel Xeon).", "r²SCAN+rVV10 single point with independent-particle optics (29 atoms, 48 k-points, 1 k-point for the optics, 40 empty bands): 33 s on 16 vCPUs (Intel Xeon).", "Together these used 31 vCPU-minutes."]}}